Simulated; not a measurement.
{"formula": "Rb2LiPuCl6", "space_group": "Fm-3m", "property": "band gap", "method": {"name": "HSE06, without phonons or spin–orbit coupling", "program": "dft", "known_error": "We have no test on such magnets, and in our tests on four magnetic dioxides of actinides HSE06 missed the measured gap by 0.3 eV on average."}, "notes": ["Whether the gap is direct is judged in the zone of the magnetic cell, which is twice as large as the crystal's primitive cell and folds its bands.", "Spin–orbit coupling, which is left out, splits a partly filled f shell, and may change this gap markedly.", "The remaining notes are on the crystal's structure and ground state.", "A partly filled 5f shell has several states in r²SCAN, and a calculation can end in one that is up to 0.1 eV per atom above the lowest, with another gap and another ranking of the magnetic orders.", "r²SCAN puts the filled 5f levels of plutonium too high and the empty ones too low, so the real gap may be much wider than r²SCAN's, as it was by 1.5 to 2 eV in our tests of three dioxides.", "r²SCAN+rVV10 can choose the wrong magnetic order, or give one to a crystal that really has none."], "caution": "The crystal's structure or ground state is in some doubt; see the notes after the results.", "values": {"band_gap_eV": 3.71, "gap_type": "indirect", "least_direct_gap_eV": 3.74, "band_gap_with_spin_orbit_eV": null}, "structure": {"cell": {"a": 10.391}, "sites": [["Rb", "8c", 0.25, 0.25, 0.25], ["Li", "4a", 0, 0, 0], ["Pu", "4b", 0.5, 0.5, 0.5], ["Cl", "24e", 0.2416, 0, 0]], "relaxed_in": "r²SCAN+rVV10", "starting_structure": "a calculated one from the Alexandria database"}, "ground_state": {"method": "r²SCAN+rVV10", "program": "dft", "energy_above_hull_meV_per_atom": 38, "band_gap_eV": 1.14, "band_gap_with_spin_orbit_eV": 0.92, "magnetic_order": "antiferromagnetic", "kind_of_order_is_decided_in_this_method": false}, "notes_on_the_results": {"notes": ["HSE06 with spin–orbit coupling isn't set up here for magnets. The change that the coupling makes in r²SCAN+rVV10 would leave a gap of 3.49 eV, but what it does to this partly filled shell there needn't hold in HSE06.", "The remaining notes are on the crystal's structure and ground state.", "The ground state's moments on plutonium are the spins alone, without the orbital moments that spin–orbit coupling brings. The real moments on plutonium, and their order, may be quite different, or they may vanish.", "The magnetic order is undecided, since the states that were compared may fill their orbitals differently.", "A distortion to a lower symmetry shifts atoms by up to 0.01 Å, which is averaged out in the structure that is given."]}, "run_times": {"this_property": ["HSE06 single point with band energies (20 atoms, 16 k-points, bands at 3 k-points, spin-polarised): 5.6 min on 16 vCPUs (Intel Xeon).", "HSE06 single point with band energies (20 atoms, 16 k-points, bands at 3 k-points, spin-polarised): 3.1 min on 32 vCPUs (Intel Xeon).", "PBEsol+U single point, 2 runs (20 atoms, 4 k-points, spin-polarised): 11 to 16 s each on 4 vCPUs (Intel Xeon).", "PBEsol+U search for the lowest filling of the orbitals (20 atoms, 4 k-points, spin-polarised, light settings): 90 s on 4 vCPUs (Intel Xeon).", "Together these used 3.3 vCPU-hours."]}}